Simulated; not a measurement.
{"formula": "HfMn", "space_group": "Fd-3m", "property": "electric field gradients and quadrupole couplings", "method": {"name": "r²SCAN", "program": "dft", "known_error": "In our tests on 74 crystals, none a known magnet or with a U, 83 quadrupole couplings lay typically 10% from the measured ones, but small ones can be far off, and in four salts with nearly degenerate d orbitals Fe's Mössbauer splittings were mostly 1.6 to 3 times too large."}, "notes": ["The gradients are for atoms at rest. Vzz is the tensor's principal value of largest size. A coupling is the size of eQVzz/h, for the isotope's tabulated quadrupole moment Q (Stone, IAEA, INDC(NDS)-0833, 2021). A site's number counts its element's sites in the structure's order.", "Spin–orbit coupling is left out, which can move the gradients at and beside Hf. In our tests it moved some heavy elements' by next to nothing, and Bi's in Bi₂Se₃ by over half.", "The remaining notes are on the crystal's structure and ground state.", "r²SCAN can give a metal moments that are too large, or that the real one lacks, and can choose the wrong order.", "r²SCAN's large moments on Mn made several metals' volumes over 5% too large in our tests."], "caution": "Some of these results are doubtful; see the notes after them.", "values": {"sites": {"Hf": {"Vzz_1e21_V_per_m2": -18.4, "asymmetry": 0.81, "isotope": "177Hf", "quadrupole_coupling_size_MHz": 1499, "highest_NQR_line_MHz": 299}, "Mn1": {"Vzz_1e21_V_per_m2": -3.5, "asymmetry": 0.58, "isotope": "55Mn", "quadrupole_coupling_size_MHz": 27.9, "highest_NQR_line_MHz": 7.92}, "Mn2": {"Vzz_1e21_V_per_m2": 0.49, "asymmetry": 0.92, "isotope": "55Mn", "quadrupole_coupling_size_MHz": 3.89, "highest_NQR_line_MHz": 1.04}}}, "structure": {"origin_choice": 2, "cell": {"a": 11.902}, "sites": [["Hf", "48f", 0.4314, 0.125, 0.125], ["Mn", "16c", 0, 0, 0], ["Mn", "32e", 0.2065, 0.2065, 0.2065]], "relaxed_in": "r²SCAN", "starting_structure": "a calculated one from the Materials Project"}, "ground_state": {"method": "r²SCAN", "program": "dft", "energy_above_hull_meV_per_atom": 13, "magnetic_order": "ferrimagnetic", "kind_of_order_is_decided_in_this_method": false}, "notes_on_the_results": {"notes": ["By Löwdin's projections, Mn1's d orbitals hold 5.68 electrons, and dxy + dx²−y² − (dxz + dyz)/2 − dz² is −0.12, with z along the axis of Vzz; Mn2's d orbitals hold 5.65 electrons, and dxy + dx²−y² − (dxz + dyz)/2 − dz² is +0.06, with z along the axis of Vzz. These counts move charge from anions to cations, so they compare only between sites with like neighbours, and to about 0.03 electron. A positive imbalance makes Vzz more positive, but uneven p orbitals, which aren't counted, often outweigh it.", "At Hf, a coarser mesh of k-points may change the gradient by up to a quarter, or by 0.04 × 10²¹ V/m² where it is small.", "The gradients are those of the magnetic state, whose order, uneven filling of the orbitals or slight distortion can give a site a gradient or an asymmetry that the structure's symmetry forbids. Where it makes a site's atoms differ, the largest is given. Vzz runs from −3.50 to −1.17 at Mn1, from +0.19 to +0.49 at Mn2 and from −18.4 to −12.2 at Hf. An NQR line leaves out the hyperfine field of that order, which would split it.", "Where the asymmetry is near 1, Vzz's sign and axis say little.", "The remaining notes are on the crystal's structure and ground state.", "The magnetic order is undecided, since the lowest states are too close to rank with confidence.", "In its magnetic order, a distortion strains the crystal by up to 0.6% and shifts atoms by up to 0.08 Å, which is averaged out in the structure that is given."]}, "run_times": {"this_property": ["r²SCAN single point with electric field gradients, 2 runs (24 atoms, spin-polarised): 2.4 min (6×6×6 k-mesh) and 3.4 min (8×8×8 k-mesh) on 16 vCPUs (AMD EPYC).", "r²SCAN single point (24 atoms, 6×6×6 k-mesh, spin-polarised): 2.1 min on 16 vCPUs (AMD EPYC).", "Together these used 2.1 vCPU-hours."]}}